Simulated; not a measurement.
{"formula": "CuVO(SeO3)2", "space_group": "P2_1/c", "property": "relaxed structure and formation energy", "method": {"name": "r²SCAN+rVV10", "program": "dft", "known_error": "On layered crystals in our tests, it missed measured formation enthalpies by 0.08 eV per atom and volumes by 1.9% on average. Its competing phases and elements may have used any of our builds. Put on one zero, their energies agreed within 0.13 meV per atom in nine of ten, but about one magnetic run in fifty ended in another state."}, "notes": ["A learned potential took the relaxation's first steps, and DFT finished it. No distortion of lower symmetry was looked for, except any that an order of spins or orbitals brings, so the crystal may be unstable against one.", "The hull is built from a list of measured and predicted phases of these elements, in the same method. Most of those were relaxed by a learned potential and then loosely by DFT, which in a few left the potential's cell as it was.", "In our tests the cohesive energies of 22 transition metals missed by 0.4 eV per atom on average, and a compound carries its elements' errors in proportion.", "A label such as Se1 counts that element's sites, in the structure's order.", "The formation energy is relative to fcc Cu, bcc V, trigonal Se and O₂ molecules.", "Our list of phases has no other structure of this formula, so none was compared.", "r²SCAN binds monovalent Cu in oxides too weakly against divalent Cu and the metal, by about 0.1 eV for each Cu atom in our test against measurement. So it makes Cu₂O unstable against CuO and Cu, though the real one is stable.", "Its gap is called direct or indirect in the zone of the magnetic cell, which is twice as large as the crystal's primitive cell and folds its bands.", "Without a U, the gap in r²SCAN+rVV10 of a compound with moments on an open d shell can be several times too narrow.", "r²SCAN+rVV10 can choose the wrong magnetic order, or give one to a crystal that really has none."], "structure": {"cell": {"a": 7.865, "b": 8.826, "c": 8.415, "beta": 101.04}, "sites": [["Cu", "4e", 0.1323, 0.1231, 0.4836], ["V", "4e", 0.2005, 0.5068, 0.4454], ["Se", "4e", 0.1771, 0.673, 0.785], ["Se", "4e", 0.383, 0.2305, 0.2506], ["O", "4e", 0.0587, 0.595, 0.6103], ["O", "4e", 0.0822, 0.5923, 0.9325], ["O", "4e", 0.0839, 0.6534, 0.2748], ["O", "4e", 0.2286, 0.181, 0.0787], ["O", "4e", 0.2772, 0.1028, 0.7702], ["O", "4e", 0.3349, 0.1074, 0.3873], ["O", "4e", 0.365, 0.6109, 0.5179]], "relaxed_in": "r²SCAN+rVV10", "before_relaxation": {"source": "a measured one from the Crystallography Open Database", "space_group": "P2_1/c", "cell": {"a": 7.983, "b": 8.877, "c": 8.437, "beta": 100.62}, "sites": [["Cu", "4e", 0.128, 0.1227, 0.481], ["V", "4e", 0.1964, 0.5073, 0.4433], ["Se", "4e", 0.174, 0.6715, 0.7834], ["Se", "4e", 0.3738, 0.2311, 0.2444], ["O", "4e", 0.0582, 0.5953, 0.6109], ["O", "4e", 0.08, 0.5914, 0.93], ["O", "4e", 0.0845, 0.6557, 0.2734], ["O", "4e", 0.2273, 0.1832, 0.0743], ["O", "4e", 0.2717, 0.1047, 0.7655], ["O", "4e", 0.3245, 0.1086, 0.379], ["O", "4e", 0.3603, 0.6062, 0.5148]]}}, "values": {"formation_energy_eV_per_atom": -1.325, "energy_above_hull_meV_per_atom": 15, "cohesive_energy_eV_per_atom": 4.45, "band_gap_eV": 0.48, "gap_is_direct": false, "least_direct_gap_eV": 0.5, "density_g_per_cm3": 4.45, "volume_Å3_per_atom": 13.03, "magnetic_order": "antiferromagnetic", "kind_of_order_is_decided_in_this_method": true, "net_moment_μB_per_formula_unit": 0.0, "dimensions_of_bonding": 2, "is_polar": false, "nearest_neighbours_Å": {"V–O": 1.61, "Se–O": 1.68, "Cu–O": 1.93}, "neighbours": {"Cu": "6 O (4 at 1.93 to 1.99 and 2 at 2.47 to 2.50 Å) [1 more O at 2.94 Å]", "V": "6 O (1 at 1.61 and 5 at 1.95 to 2.19 Å) [VO₆ octahedron, uneven bonds, angles 73 to 106°]", "Se1 and Se2": "3 O at 1.68 to 1.76 Å [SeO₃ trigonal pyramid]", "O1": "1 Se at 1.73 Å and 2 V at 2.09 and 2.19 Å", "O2": "1 Se at 1.72 Å and 2 Cu at 1.97 Å", "O3 and O5": "1 Se at 1.69 to 1.71 Å, 1 V at 1.95 to 2.02 Å (Se–O–V 114 to 136°) and 1 Cu at 2.47 to 2.50 Å", "O4": "1 Se at 1.76 Å, 1 V at 1.99 Å and 1 Cu at 1.99 Å", "O6": "1 Se at 1.68 Å and 1 Cu at 1.93 Å (Se–O–Cu 124°)", "O7": "1 V at 1.61 Å"}, "shortest_distances_of_other_pairs_Å": {"Cu–Cu": 3.06, "V–V": 3.45, "Cu–V": 3.45}, "lowest_mixture_of_other_formulas": [{"formula": "CuSe2O5", "space_group": "C2/c", "share_of_atoms": 0.5, "formation_energy_eV_per_atom": -0.814, "structure_is_from": "the Materials Project"}, {"formula": "CuV2O6", "space_group": "P-1", "share_of_atoms": 0.256, "formation_energy_eV_per_atom": -2.16, "structure_is_from": "the Materials Project"}, {"formula": "V2O3(SeO3)2", "space_group": "P2_1/c", "share_of_atoms": 0.222, "formation_energy_eV_per_atom": -1.715, "structure_is_from": "the Materials Project"}, {"formula": "Se", "share_of_atoms": 0.023}], "energy_above_that_mixture_meV_per_atom": 15}, "measured": ["Measured at an unlisted temperature: a = 7.983 Å, b = 8.877 Å, c = 8.437 Å and β = 100.62° (Millet et al., Journal of Solid State Chemistry 147, 296, 1999; COD 1521326). The relaxed volume is 2.4% smaller. In the measured cell, the relaxed fractional coordinates put every atom within 0.10 Å of its measured place.", "Measured: volume 13.36 Å³/atom (diffraction)."], "notes_on_the_results": {"notes": ["Through its 6 O, Cu shares edges with 1 Cu and 1 Se, and corners with 3 V and 4 Se. Through its 6 O, V shares an edge with 1 V, and corners with 3 Cu and 5 Se. Through its 3 O, Se1 shares corners with 3 Cu and 3 V. Through its 3 O, Se2 shares an edge with 1 Cu, and corners with 1 Cu and 2 V.", "The strongest bonds, judged by their lengths, form layers, and the shortest contact between those is Se–O at 2.86 Å.", "The relaxed crystal is itself among the listed phases, one from the Materials Project, and the Materials Project or the COD lists a sample in its space group."]}, "run_times": {"relaxation_and_ground_state": ["The learned potential PET-OMat, first guess at the structure, which DFT may not use (44 atoms): 33 s on 4 vCPUs (Intel Xeon).", "r²SCAN+rVV10 single point, 55 runs: from 18 s (44 atoms, 60 k-points, light settings) to 2.0 min (44 atoms, 60 k-points, spin-polarised, light settings) on 16 vCPUs (AMD EPYC), summing to 71 min.", "r²SCAN+rVV10 relaxation, 14 runs: from 57 s (44 atoms, 72 k-points, spin-polarised, 2 steps) to 2.9 min (44 atoms, 36 k-points, spin-polarised, 8 steps) on 16 vCPUs (AMD EPYC), summing to 26 min.", "r²SCAN+rVV10 single point with band energies, 2 runs (88 atoms, 36 k-points, spin-polarised): 2.9 min (bands at 41 k-points) and 3.5 min (bands at 55 k-points) on 16 vCPUs (AMD EPYC).", "Together these used 28 vCPU-hours."]}}